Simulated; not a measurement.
{"formula": "Li7NbO6", "space_group": "R3", "property": "surface energy and band edges", "of": {"face": "(1 1 -2 3)", "terminations": ["Li, with 2 Li at 0.37 Å beneath it as cut", "Li, with Li at 0.11 Å and Li at 0.44 Å beneath it as cut"]}, "method": {"name": "r²SCAN on a slab, with HSE06 for the band edges that are marked so", "program": "dft", "known_error": "In our tests on ten faces, ionisation energies were on average 0.4 eV off in HSE06 and 0.8 in r²SCAN, and up to 1.1 and 1.7 too low (MgO), and seven faces' affinities 0.3 and 0.4 eV off on average, and up to 0.9 and 1.2; the surface energy is untested."}, "notes": ["The band edges are the crystal's own, and leave out the face's states in the gap, which either side may hold.", "The cut breaks 15.0 Li–O (1.86 to 2.37 Å) and 3.7 Nb–O (1.98 to 2.03 Å) bonds per nm², for the two new faces together.", "The slab's two sides differ, so its energy and stress are their means, and any pair of numbers is in the order of the terminations.", "The slab is bare and stoichiometric. A learned potential (PET-OMat) chose its cut and starting positions, from which r²SCAN relaxed it, with its middle held. A reconstruction may have been missed.", "The remaining notes are on the crystal's structure and ground state.", "In a wide-gap oxide of Ti, V, Nb, Ta, Mo or W, the gap in r²SCAN is typically 0 to 15% below the measured edge of absorption, by our tests."], "caution": "Some of these results are doubtful; see the notes after them.", "structure": {"cell": {"a": 5.516, "c": 14.576}, "sites": [["Li", "3a", 0, 0, 0], ["Li", "9b", 0.0065, 0.3886, 0.4619], ["Li", "9b", 0.0151, 0.7278, 0.5645], ["Nb", "3a", 0, 0, 0.3477], ["O", "9b", 0.0486, 0.6771, 0.095], ["O", "9b", 0.0549, 0.3531, 0.932]], "relaxed_in": "r²SCAN", "starting_structure": "a calculated one from the Materials Project", "slab": {"atoms": 112, "thickness_A": 19.2, "surface_cell": {"a": 5.81, "b": 9.55, "gamma": 74.1}}}, "values": {"mean_surface_energy_J_per_m2": 0.85, "ionisation_energy_eV": [5.05, 4.89], "electron_affinity_eV": [0.78, 0.62], "ionisation_energy_hse06_eV": [5.74, 5.59], "electron_affinity_hse06_eV": [0.38, 0.23], "filled_surface_states_above_valence_top_eV": 0.33, "mean_tensile_surface_stress_averaged_over_directions_N_per_m": 0.5, "outer_atoms_move_out_from_slab_middle_A": [{"Li": -0.03}, {"Li": -0.11}]}, "ground_state": {"method": "r²SCAN", "program": "dft", "energy_above_hull_meV_per_atom": 39, "magnetic_order": "none"}, "notes_on_the_results": {"notes": ["Relaxing forms new Li–O bonds of 1.81 Å in place of severed ones.", "It moves Li atoms by up to 1.6 Å, so the values are of a face that has rearranged, and may no longer end as it was cut."]}, "run_times": {"this_property": ["The learned potential PET-OMat, first guess at the structure, which DFT may not use (14 atoms): 10 s on 4 vCPUs (AMD EPYC).", "The learned potential PET-OMat, screening and relaxations of candidate slabs, 3 runs (at most 128 atoms): from 87 s (1 face) to 7.1 min (14 faces) on 16 vCPUs, summing to 11 min.", "r²SCAN single point, 10 runs (cell with vacuum): from 10 s (70 atoms, 16 k-points) to 52 s (112 atoms, 12 k-points) on 16 vCPUs (AMD EPYC), summing to 4.6 min.", "r²SCAN single point, 3 runs: from 15 s (14 atoms, 126 k-points) to 17 s (14 atoms, 132 k-points) on 4 vCPUs (AMD EPYC), summing to 49 s.", "r²SCAN single point, 2 runs: 6 s (14 atoms, 80 k-points) and 12 s (42 atoms, 16 k-points, cell with vacuum) on 4 vCPUs.", "r²SCAN relaxation in a fixed cell (42 atoms, 9 k-points, cell with vacuum, 5 steps): 18 s on 4 vCPUs (Intel Xeon 6975P-C).", "r²SCAN relaxation in a fixed cell, 5 runs (cell with vacuum): from 16 s (70 atoms, 9 k-points, 4 steps) to 51 s (112 atoms, 6 k-points, 9 steps) on 16 vCPUs (AMD EPYC), summing to 2.6 min.", "r²SCAN single point with band energies, 3 runs (cell with vacuum): from 20 s (70 atoms, 16 k-points, bands at 14 k-points) to 89 s (112 atoms, 12 k-points, bands at 22 k-points) on 16 vCPUs (AMD EPYC), summing to 3.0 min.", "r²SCAN single point with band energies, 2 runs (14 atoms, bands at 1 k-point): 7 s (50 k-points) and 7 s (4×4×4 k-mesh) on 4 vCPUs (AMD EPYC).", "HSE06 single point with band energies (14 atoms, 50 k-points, bands at 4 k-points): 10 s on 16 vCPUs (AMD EPYC).", "HSE06 single point, 3 runs (cell with vacuum): from 27 s (42 atoms, 9 k-points) to 68 s (84 atoms, 4 k-points) on 16 vCPUs (AMD EPYC), summing to 2.7 min.", "Together these used 6.5 vCPU-hours.", "These runs were for 3 cuts of its faces together."]}}